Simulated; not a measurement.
{"formula": "Y3Rh7Cu2", "space_group": "R-3m", "property": "optical response and colour of a metal", "method": {"name": "r²SCAN", "program": "dft", "known_error": "In our tests on 21 metals, its reflectance near 633 nm missed the measured one by 4 percentage points in the median, but by 19 to 28 in copper, TiN and AuAl₂, and in an earlier test by 38 in VN."}, "notes": ["The spectrum is that of independent particles, without local fields or spin–orbit coupling. The free electrons' damping isn't calculated, but taken as 0.1 eV. The transitions between bands are smeared by 0.1 eV, and their lifetimes, which would smooth peaks and dips, are left out.", "A reflectance is a flat surface's at normal incidence, and the colour is that of its mirror reflection in daylight. They and ε are means over polarisations. The film is free-standing and has that mean ε, and the sunlight is AM1.5G. The sphere is far smaller than the wavelength, and a value for a range is a mean over photon energy.", "The lowest plasmon is taken as the first energy at which ε₁ rises through zero with an ε₂ under 2, or under 5 if that zero is sharp. The strongest peak of energy loss can lie far higher. Over 8 eV ε₁ often grazes zero, so the plasmon can be many eV wide, and another zero could have counted. Its energy hasn't been tested against measurement."], "structure": {"cell": {"a": 5.255, "c": 25.128}, "sites": [["Y", "3a", 0, 0, 0], ["Y", "6c", 0, 0, 0.1401], ["Rh", "3b", 0, 0, 0.5], ["Rh", "18h", 0.1649, 0.8351, 0.2514], ["Cu", "6c", 0, 0, 0.3339]], "relaxed_in": "r²SCAN", "starting_structure": "a calculated one from the Alexandria database"}, "values": {"unscreened_plasma_energy_of_free_electrons_eV": 3.06, "least_unscreened_plasma_energy_over_polarisations_eV": 1.79, "polarisation_of_plasmon_and_onset": "across c", "lowest_plasmon_eV": 10.31, "interband_onset_eV": null, "reflectance_percent": {"450 nm": 60, "550 nm": 65, "633 nm": 65, "650 nm": 66}, "permittivity_at_633_nm": {"ε1": -10, "ε2": 26}, "interband_ε2": {"0.5 eV": 92, "0.75 eV": 80, "1 eV": 69, "1.25 eV": 51, "1.5 eV": 41, "2 eV": 26, "3 eV": 15, "5 eV": 5.9}, "plasmonic_quality_−ε1/ε2_at_633_nm": 0.38, "colour_CIELAB": {"L*": 84, "a*": 0, "b*": 4, "C*": 4}, "sunlight_absorbed_by_an_opaque_piece_percent": 33, "daylight_through_a_10_nm_film_percent": 19, "width_of_hyperbolic_range_eV": 0.0, "absorption_of_a_small_sphere_in_water_um2_per_um3": {"400 to 700 nm": 14, "700 to 1350 nm": 3.2}, "mean_interband_ε2_from_800_to_2500_nm": 65}, "ground_state": {"method": "r²SCAN", "program": "dft", "energy_above_hull_meV_per_atom": 6, "magnetic_order": "none"}, "notes_on_the_results": {"notes": ["The free electrons' plasma energy is 3.06 eV (3.5 across c and 1.8 along c). The plasmon is given for light polarised across c, where the crystal conducts best. With the transitions between bands, the lowest plasmon lies at 10.31 eV, where that polarisation's ε₁ rises through zero and ε₂, with the free electrons' part, is 1.5.", "For light polarised across c, the ε₂ of the transitions between bands is already over 1 at 0.3 eV, the lowest energy that is looked at, so no onset is given. A clear window, in which it stays under 1 just above the plasmon, is looked for only where the plasmon lies under 5 eV.", "At 633 nm, depending on the polarisation, it reflects 63% across c and 71% along c, a contrast of 8 points.", "The absorption of a small sphere of it in water has no strong, clear peak between 0.5 and 5 eV, but rises to 90 μm² per μm³ by 5 eV. The sphere's plasmon needs ε₁ near −3.5 and a small ε₂.", "From 0.3 eV, the lowest energy that is looked at, to 0.98 eV, ε₁ is negative for one polarisation and positive for another. But to count as hyperbolic it has to be larger in size than ε₂ in both, and no such range is 0.05 eV wide. Within that stretch it comes nearest at 0.30 eV, where ε is −52 + 196i across c and 55 + 101i along c."]}, "run_times": {"this_property": ["r²SCAN single point with independent-particle optics (12 atoms, 320 k-points, 206 bands, k·p interpolation between the k-points): 3.1 min on 4 vCPUs (Intel Xeon)."]}}